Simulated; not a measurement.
{"formula": "Fe3B", "space_group": "Cmcm", "property": "orbital make-up of the electronic states", "method": {"name": "r²SCAN, with Löwdin's projections of the states", "program": "our DFT code", "known_error": "In our tests on 61 crystals, our DFT code and VASP agreed within 0.05 eV on a centre and 1 point on a share nine times in ten, but another choice of orbitals often changes a share by 10 to 60% of itself, and typically moves a centre by 0.1 eV, or by 0.3 for an early metal's d and 0.7 for a metal's p."}, "notes": ["Our DFT code projects the states on free atoms' orbitals, made orthogonal by Löwdin's method, and our own script averages over energy, so counts and shares are approximate.", "A shell's centre is the mean energy of the middle 80% of its filled states, over all its element's atoms, and its marks are the means around their 10% and 90% points. Its count includes its share of the bonds, so a formally empty shell has one too.", "Energies are from the Fermi level, and states are counted down to −12 eV, or −17 for B 2p. A shell may have gaps between its marks, so its centre is a mean and needn't be a level. Weight in a distant band can pull a mark far out, and the centre too.", "Densities of states are of both spins, and are converged to about 5%, except beside narrow peaks and in dips. Those at the Fermi level are averaged over about 0.1 eV, so beside a steep edge they take in its tail.", "The rest of the states lies in shells that aren't named, such as most elements' outer s, or in no orbital, as between the atoms. Most metals' empty p shells aren't projected on, so their neighbours' counts and shares take in part of that weight.", "The remaining notes are on the crystal's structure and ground state.", "r²SCAN puts the magnetic metals Cr, Fe and Co too low in energy beside many of their compounds, so one that has been made can seem unstable, most of all where that element is among its competing phases.", "r²SCAN can give a metal moments that are too large, or that the real one lacks, and can choose the wrong order."], "structure": {"cell": {"a": 2.93, "b": 8.169, "c": 6.637}, "sites": [["Fe", "4c", 0, 0.0528, 0.25], ["Fe", "8f", 0, 0.3553, 0.0571], ["B", "4c", 0, 0.7584, 0.25]], "relaxed_in": "r²SCAN", "starting_structure": "a calculated one from the Alexandria database"}, "values": {"filled_shells": {"Fe 3d": {"electrons_per_atom": 6.7, "centre_eV": -2.87, "lower_mark_eV": -5.2, "upper_mark_eV": -1.0}, "B 2p": {"electrons_per_atom": 2.9, "centre_eV": -4.5, "lower_mark_eV": -6.8, "upper_mark_eV": -1.6}}, "states_at_the_fermi_level_per_eV_per_atom": 0.38, "mean_states_per_eV_per_atom_in_ranges_from_the_fermi_level": {"−1.5 to 0 eV": 0.69, "−0.3 to 0 eV": 0.4, "0 to 0.3 eV": 0.42, "0 to 1.5 eV": 0.6}, "shares_at_the_fermi_level_percent": {"Fe 3d": 76, "B 2p": 11, "the rest": 13}, "states_at_the_fermi_level_per_eV_per_atom_of_its_element": {"Fe 3d": 0.38, "B 2p": 0.17}}, "ground_state": {"method": "r²SCAN", "program": "our DFT code", "energy_above_hull_meV_per_atom": 15, "magnetic_order": "ferromagnetic"}, "notes_on_the_results": {"notes": ["Within 1.5 eV of the Fermi level the density of states, per eV and atom and averaged over about 0.1 eV, is highest (1.29) at the lower end of that range. Within 1.5 eV of the Fermi level it is lowest (0.37) at −0.05 eV."]}, "run_times": {"this_property": ["Our DFT code, r²SCAN single point with density of states (8 atoms, 1,014 k-points, 5,760-point k-mesh for the density of states, spin-polarised): 60 s on 16 vCPUs (AMD EPYC)."]}}